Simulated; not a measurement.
{"formula": "TiRhSb", "space_group": "F-43m", "property": "phonon spectrum", "method": {"name": "harmonic phonons by finite displacements in r²SCAN", "program": "The DFT code for the forces and phonopy 4.13 for the interpolation, with our own scripts for the force constants and sums", "known_error": "In our tests of r²SCAN on insulators without moments, the highest optical frequency at Γ, without any longitudinal shift, was typically 1.3% from the measured one (91 crystals) and the entropy at 298 K 1.2% (62), with nine in ten within about 6 and 4%, but one soft polar mode was 30% too low."}, "notes": ["The force constants are from frozen waves at 8 distinct wavevectors, on a superlattice that is at least 17 Å across.", "The LO–TO splitting is from Born charges and ε∞ found by perturbation theory with r²SCAN.", "The optical frequencies at Γ are without the shift of the longitudinal modes.", "The sums over the modes are given whether or not the crystal survives to each temperature, and leave out anharmonicity and thermal expansion.", "An instability between the calculated wavevectors could be missed, as could a weak one to a uniform strain.", "The Debye temperature is that of a Debye spectrum with the same mean frequency, and can lie far from the usual one, which rests on the sound waves.", "The dispersion's lines are in the reciprocal axes of the conventional cell, and run from Γ up to the wave that doubles the primitive cell. A point with * is interpolated, which is least sure for the lowest branches, and can make a real mode imaginary. At ζ = 0 the longitudinal modes have their shift for that direction.", "The values leave out spin–orbit coupling."], "caution": "The crystal's structure or ground state is in some doubt; see the notes after the results.", "values": {"has_imaginary_modes": false, "highest_frequency_cm-1": 279, "optical_frequencies_at_gamma_cm-1": [207, 207, 207, 230, 230, 230], "highest_longitudinal_frequency_at_gamma_cm-1": 279, "frequencies_at_zone_boundary_cm-1": {"L": [99, 99, 164, 198, 198, 198, 227, 227, 276], "X": [102, 102, 137, 195, 195, 208, 251, 251, 264]}, "dispersion_cm-1": {"(ζ, 0, 0)": {"ζ = 0": [0, 0, 0, 207, 207, 208, 230, 230, 279], "ζ = 1/4*": [38, 38, 72, 200, 207, 207, 232, 232, 277], "ζ = 1/2": [71, 71, 132, 183, 205, 205, 239, 239, 273], "ζ = 3/4*": [94, 94, 145, 193, 199, 199, 247, 247, 267], "ζ = 1": [102, 102, 137, 195, 195, 208, 251, 251, 264]}, "(ζ, ζ, 0)": {"ζ = 0": [0, 0, 0, 207, 207, 208, 230, 230, 279], "ζ = 1/4*": [51, 55, 98, 201, 204, 210, 227, 235, 277], "ζ = 1/2": [94, 100, 147, 183, 194, 215, 228, 244, 272], "ζ = 3/4*": [106, 115, 140, 183, 193, 212, 240, 249, 269], "ζ = 1": [102, 102, 137, 195, 195, 208, 251, 251, 264]}, "(ζ, ζ, ζ)": {"ζ = 0": [0, 0, 0, 207, 207, 208, 230, 230, 279], "ζ = 1/8*": [32, 32, 64, 206, 206, 208, 229, 229, 278], "ζ = 1/4": [63, 63, 117, 205, 205, 205, 229, 229, 279], "ζ = 3/8*": [88, 88, 152, 200, 201, 201, 228, 228, 277], "ζ = 1/2": [99, 99, 164, 198, 198, 198, 227, 227, 276]}}, "density_of_states": {"bin_width_cm-1": 20, "percent_of_modes": [0, 0, 1, 3, 8, 11, 3, 7, 3, 15, 15, 14, 9, 11]}, "mean_frequency_cm-1": 185, "mean_frequency_by_element_cm-1": {"Ti": 228, "Rh": 172, "Sb": 156}, "debye_temperature_of_the_mean_frequency_K": 356, "widest_gap_cm-1": 13, "branch_groups": [{"branches": 3, "range_cm-1": [0, 164], "kinetic_energy_percent": {"Sb": 58, "Rh": 33}}, {"branches": 3, "range_cm-1": [174, 219], "kinetic_energy_percent": {"Rh": 51, "Sb": 29, "Ti": 19}}, {"branches": 2, "range_cm-1": [227, 251], "kinetic_energy_percent": {"Ti": 71, "Rh": 16, "Sb": 13}}, {"branches": 1, "range_cm-1": [264, 279], "kinetic_energy_percent": {"Ti": 74, "Rh": 14, "Sb": 11}}], "zero_point_energy_meV_per_atom": 34.5, "vibrational_free_energy_meV_per_atom": {"50 K": 34, "100 K": 31, "200 K": 15, "298 K": -11, "600 K": -135, "1000 K": -359}, "vibrational_entropy_J_per_K_mol_atoms": {"50 K": 2.2, "100 K": 8.8, "200 K": 21.5, "298 K": 30.4, "600 K": 47.2, "1000 K": 59.8}, "isochoric_heat_capacity_J_per_K_mol_atoms": {"50 K": 5.3, "100 K": 14.3, "200 K": 21.3, "298 K": 23.2, "600 K": 24.5, "1000 K": 24.8}, "isochoric_specific_heat_at_298_K_J_per_g_K": 0.255, "mean_on_site_force_constant_N_per_m": {"Ti": 152, "Rh": 199, "Sb": 199}, "rms_displacement_along_one_axis_at_298_K_Å": {"Ti": 0.068, "Rh": 0.067, "Sb": 0.066}, "rms_displacement_along_one_axis_at_0_K_Å": {"Ti": 0.041, "Rh": 0.034, "Sb": 0.032}}, "structure": {"cell": {"a": 6.105}, "sites": [["Ti", "4a", 0, 0, 0], ["Rh", "4c", 0.25, 0.25, 0.25], ["Sb", "4b", 0.5, 0.5, 0.5]], "relaxed_in": "r²SCAN", "starting_structure": "a calculated one from the Materials Cloud three-dimensional crystals database, as copied in the data set Massive Atomic Diversity"}, "ground_state": {"method": "r²SCAN", "program": "dft", "energy_above_hull_meV_per_atom": 0, "magnetic_order": "none"}, "notes_on_the_results": {"notes": ["The zone's boundary is listed only where a wave doubles the cell. The softest mode there has 49% of its kinetic energy on Sb and 47% on Rh, and moves the atoms mostly across the wavevector.", "The remaining notes are on the crystal's structure and ground state.", "Without spin–orbit coupling, a narrow gap in r²SCAN of a compound of Sb, Te, Hg or Tl can be too wide as well as too narrow."]}, "run_times": {"this_property": ["r²SCAN single point, 3 runs (3 atoms, 1,024 k-points): 4 to 12 s each on 4 vCPUs (AMD EPYC), summing to 28 s.", "r²SCAN single point, 21 runs: from 12 s (6 atoms, 512 k-points) to 38 s (12 atoms, 256 k-points) on 16 vCPUs (AMD EPYC), summing to 9.2 min.", "r²SCAN DFPT permittivity and Born charges with their ground state (3 atoms, 7×7×7 k-mesh, further k-points of its own for the field's response): 9 s on 4 vCPUs (AMD EPYC).", "phonopy, phonon spectrum and thermal properties from given force constants (3 atoms): 2 s on 4 vCPUs (AMD EPYC).", "phonopy, phonon density of states from given force constants (3 atoms): 2 s on 4 vCPUs (AMD EPYC).", "phonopy, phonon dispersion from given force constants (3 atoms): 2 s on 4 vCPUs (AMD EPYC).", "Together these used 2.5 vCPU-hours."]}}